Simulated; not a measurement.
{"formula": "KH2S4", "space_group": "P1", "property": "relaxed structure and formation energy", "method": {"name": "r²SCAN+rVV10", "program": "dft"}, "notes": ["DFT took every step of the relaxation. No distortion of lower symmetry was looked for, except any that an order of spins or orbitals brings, so the crystal may be unstable against one.", "The hull is built from a list of measured and predicted phases of these elements, in the same method. Most of those were relaxed by a learned potential and then loosely by DFT, which in a few left the potential's cell as it was.", "The formation energy leaves out zero-point energy, which matters with so much hydrogen.", "A label such as K1 counts that element's sites, in the structure's order.", "The formation energy is relative to bcc K, H₂ molecules and orthorhombic S₈.", "Our list of phases has no other structure of this formula, so none was compared.", "The gap in r²SCAN+rVV10 is typically 20 to 30% too narrow, by our tests."], "caution": "Some of these results are doubtful; see the notes after them.", "structure": {"cell": {"a": 4.619, "b": 7.217, "c": 10.381, "alpha": 60.47, "beta": 81.1, "gamma": 79.53}, "sites": [["K", "1a", 0, 0, 0], ["K", "1a", 0.4943, -0.0202, 0.5062], ["H", "1a", 0.0388, 0.2422, 0.6646], ["H", "1a", 0.5692, 0.7487, 0.3466], ["H", "1a", 0.8484, 0.4459, 0.1634], ["H", "1a", 0.8235, 0.6248, 0.8266], ["S", "1a", 0.3717, 0.335, 0.1211], ["S", "1a", 0.3677, 0.4498, 0.8951], ["S", "1a", 0.5613, 0.5258, 0.1755], ["S", "1a", 0.3032, 0.3226, 0.6261], ["S", "1a", 0.8579, 0.659, 0.3679], ["S", "1a", 0.564, 0.0577, 0.7764], ["S", "1a", 1.058, -0.0706, 0.3105], ["S", "1a", 1.0563, 0.7274, 0.8096]], "relaxed_in": "r²SCAN+rVV10", "before_relaxation": {"source": "a calculated one from the Alexandria database", "space_group": "P1", "cell": {"a": 4.489, "b": 8.667, "c": 10.302, "alpha": 66.48, "beta": 78.92, "gamma": 87.79}, "sites": [["K", "1a", 0, 0, 0], ["K", "1a", 0.2197, 0.047, 0.5221], ["H", "1a", 0.1181, 0.2516, 0.6954], ["H", "1a", 0.2735, 0.8826, 0.3227], ["H", "1a", 0.5329, 0.5474, 0.2018], ["H", "1a", 0.6459, 0.6177, 0.8618], ["S", "1a", 0.0289, 0.4276, 0.1728], ["S", "1a", 0.136, 0.4735, 0.9541], ["S", "1a", 0.2491, 0.6099, 0.2096], ["S", "1a", 0.4194, 0.3, 0.6644], ["S", "1a", 0.5473, 0.8112, 0.351], ["S", "1a", 0.6008, 0.0626, 0.7591], ["S", "1a", 0.8089, 0.0319, 0.2939], ["S", "1a", 0.9273, 0.6888, 0.8403]]}}, "values": {"formation_energy_eV_per_atom": -0.356, "energy_above_hull_meV_per_atom": 81, "cohesive_energy_eV_per_atom": 2.91, "band_gap_eV": 1.88, "gap_is_direct": false, "least_direct_gap_eV": 1.98, "density_g_per_cm3": 1.9, "volume_Å3_per_atom": 21.09, "magnetic_order": "none", "dimensions_of_bonding": 3, "is_polar": true, "nearest_neighbours_Å": {"H–S": 1.36, "S–S": 2.07, "K–S": 3.05}, "neighbours": {"K1": "12 S at 3.05 to 3.94 Å [1 more S at 4.39 Å]", "K2": "9 S at 3.13 to 3.89 Å [1 more S at 4.02 Å]", "H1": "1 S at 1.37 Å, facing 1 S at 2.58 Å (S–H···S 172°)", "H2, H3 and H4": "1 S at 1.36 to 1.37 Å, facing 1 S at 2.45 to 2.48 Å (S–H···S 170 to 176°)", "S1": "2 S at 2.07 and 2.08 Å (114° apart) and 3 K (1 at 3.60, 1 at 3.89 and 1 at 3.94 Å)", "S2": "2 S at 2.07 and 2.11 Å (109° apart) and 2 K at 3.54 and 3.78 Å", "S3": "1 H at 1.36 Å, 1 S at 2.08 Å and 3 K (1 at 3.72, 1 at 3.77 and 1 at 3.79 Å)", "S4": "1 H at 1.37 Å, 1 S at 2.08 Å and 2 K at 3.22 and 3.61 Å", "S5": "1 H at 1.37 Å, 1 S at 2.09 Å and 2 K at 3.37 and 3.41 Å", "S6 and S7": "1 S at 2.08 to 2.09 Å and 3 K at 3.05 to 3.25 Å", "S8": "1 H at 1.36 Å, 1 S at 2.11 Å and 3 K (1 at 3.32, 1 at 3.37 and 1 at 3.89 Å)"}, "lowest_mixture_of_other_formulas": [{"formula": "K2S5", "space_group": "P2_12_12_1", "share_of_atoms": 0.5, "formation_energy_eV_per_atom": -0.723, "structure_is_from": "the Materials Project"}, {"formula": "H2S", "space_group": "Pbcm", "share_of_atoms": 0.429, "formation_energy_eV_per_atom": -0.175, "structure_is_from": "the Materials Project"}, {"formula": "S", "share_of_atoms": 0.071}], "energy_above_that_mixture_meV_per_atom": 81, "lower_form_from_a_second_start": {"space_group": "P1", "cell": {"a": 4.59, "b": 7.566, "c": 10.152, "alpha": 65.51, "beta": 74.13, "gamma": 77.03}, "sites": [["K", "1a", 0, 0, 0], ["K", "1a", 0.2869, 0.0091, 0.5367], ["H", "1a", -0.4471, 0.3563, 0.5346], ["H", "1a", 0.4319, 0.8359, 0.3289], ["H", "1a", 0.728, 0.4692, 0.1957], ["H", "1a", 0.8495, 0.5906, 0.8704], ["S", "1a", 0.2502, 0.349, 0.1782], ["S", "1a", 0.3612, 0.3919, 0.9561], ["S", "1a", 0.4336, 0.5571, 0.2028], ["S", "1a", 0.7247, 0.3043, 0.637], ["S", "1a", 0.7223, 0.7481, 0.3485], ["S", "1a", 0.6304, 0.0185, 0.7681], ["S", "1a", 0.922, -0.0109, 0.3153], ["S", "1a", 1.1111, 0.6605, 0.851]]}}, "notes_on_the_results": {"notes": ["The crystal's relaxation moved far from the starting structure.", "The crystal's strongest bonds, judged by their lengths, formed layers before its relaxation, and now form a three-dimensional network. A bond that joins them, K–S, has shortened from 4.00 to 3.54 Å.", "Started from a learned potential's guess instead, DFT relaxes the crystal into another form, with space group P1 and 21.86 Å³ per atom, which is 3 meV per atom lower.", "Neighbours in that form: K1 has 9 S at 3.09 to 3.83 Å [2 more S at 4.18 to 4.25 Å]. K2 has 9 S at 3.17 to 3.88 Å [1 more S at 4.18 Å]. H1 has 1 S at 1.35 Å, and faces 1 S at 3.22 Å (S–H···S 154°, beyond van der Waals contact). H2 and H3 have 1 S at 1.36 to 1.38 Å, and face 1 S at 2.35 to 2.38 Å (S–H···S 174 to 175°). H4 has 1 S at 1.35 Å, and faces 1 S at 2.72 Å (S–H···S 169°). S1 has 2 S at 2.07 Å (108° apart) and 1 K at 3.50 Å. S2 has 2 S at 2.07 and 2.10 Å (105° apart) and 2 K at 3.53 and 3.65 Å. S3 has 1 H at 1.36 Å, 1 S at 2.07 Å and 1 K at 3.60 Å. S4 has 1 H at 1.35 Å, 1 S at 2.09 Å and 3 K (1 at 3.25, 1 at 3.83 and 1 at 3.88 Å). S5 and S8 have 1 H at 1.35 to 1.38 Å, 1 S at 2.09 to 2.10 Å and 2 K at 3.22 to 3.37 Å. S6 has 1 S at 2.09 Å and 4 K (1 at 3.18, 2 at 3.20 and 1 at 3.28 Å). S7 has 1 S at 2.09 Å and 3 K (1 at 3.09, 1 at 3.17 and 1 at 3.21 Å).", "The other values and the later notes are of the crystal, and not of that form.", "No moments survive from a start with parallel spins.", "The band gap is indirect, from the zone-boundary point k = (0, 0.5, 0) to the zone-boundary point k = (0.5, 0.5, 0). The least direct gap lies at the zone-boundary point k = (0, 0.5, 0). Here k is in the reciprocal axes of the conventional cell."], "on_the_method": {"known_error": "On compounds with a large volume per atom in our tests, it missed measured formation enthalpies by 0.06 eV per atom and volumes by 1.7% on average. Its competing phases and elements may have used any of our builds. Put on one zero, their energies agreed within 0.13 meV per atom in nine of ten, but about one magnetic run in fifty ended in another state."}}, "run_times": {"relaxation_and_ground_state": ["The learned potential PET-MAD, first guess at the structure, which DFT may not use (14 atoms): 18 s on 4 vCPUs (AMD EPYC).", "r²SCAN+rVV10 single point, 3 runs (14 atoms): from 15 s to 20 s (both of those: 36 k-points, spin-polarised) on 16 vCPUs (Intel Xeon), summing to 53 s.", "r²SCAN+rVV10 relaxation, 6 runs (14 atoms): from 7 s (24 k-points, 2 steps) to 35 s (36 k-points, 13 steps) on 16 vCPUs (Intel Xeon), summing to 2.2 min.", "r²SCAN+rVV10 single point with band energies, 2 runs (14 atoms, 36 k-points): 11 s (bands at 128 k-points) and 13 s (bands at 68 k-points) on 16 vCPUs (Intel Xeon).", "Together these used 57 vCPU-minutes."]}}